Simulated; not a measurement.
{"material": "amorphous Sn₇₉Ge₁₆Ga₅ oxide", "family": "amorphous oxide semiconductors", "design": {"base": "Sn", "second": "Ga", "second_percent": 5, "third": "Ge", "third_percent": 16, "fourth": null, "fourth_percent": 0}, "nominal_atomic_percent": {"Ga": 1.68, "Ge": 5.38, "O": 66.39, "Sn": 26.55}, "method": "One cell of this glass, which learned potentials quenched from the melt and DFT then relaxed. One cell's values scatter about the glass's. Springs kept the hot anions from pairing. So fast a quench leaves more disorder than a real glass has, and the composition may really crystallise or unmix. VASP then calculated the cells in r²SCAN+rVV10 at one k-point, without spin. A cell counts as relaxed if no force is over 0.15 eV/Å. A learned potential proposes how the ions follow a strain or a field, and directions in which it slides are pinned. That can leave one cell's modulus a fifth too high. The moduli are Voigt's averages, an upper bound. Neighbours are counted within 1.32 times the cation's usual distance to its three nearest anions, and their means are over the cations. The mean bond length averages each kind of bond's median. The formation energy is from the elements' crystals and molecules, whose runs had their own cutoff and k-meshes, with no correction. The electrons' responses are plain r²SCAN's. ε∞ is from our DFT code, by perturbation theory on a 3×3×3 mesh, with the cells as VASP had relaxed them. The ions' part of κ is VASP's, with Born charges from a finite field at one k-point. The spectrum is VASP's, of independent electrons on a 3×3×3 mesh, with the empty bands raised by HSE06's shift. Tauc's line is fitted where α is 30,000 to 200,000 per cm, and no gap is given where it ends well below the cells' lowest transitions. The index is at 633 nm, from our DFT code's ε∞, with that spectrum's dispersion.", "check_against_measurements": {"summary": "Against measurements on dense films and bulk glasses of oxides and oxynitrides, this method's mean error, and its root-mean-square error in a change, were: density 1% low and 5% (45 cases); Young's modulus 18% low and 21% (29 cases); index 1% high and 3% (34 cases); dielectric constant κ 3% low and 37% (76 cases); Tauc gap 13% low and 23% (31 cases, and 1 with no value). Over amorphous materials of all sorts, they were 1% high and 2% for 50 bond lengths, and 1% high and 13% for 53 coordination numbers. No formation energy or thermal conductivity was compared. Those cases had ε∞ from VASP's finite field at one k-point, so the index and κ with our DFT code's ε∞ haven't been compared with measurements.", "properties": {"density": {"bar": "met", "least_change_taken_as_resolved": "12%"}, "Young's modulus": {"bar": "missed, with an error in a change of 21% (23% among films), against a bar of 11% and 64% for predicting no change", "least_change_taken_as_resolved": "26%"}, "refractive index": {"bar": "missed, with an error in a change of 4.1% among films, against a bar of 3.5% and 19% for predicting no change", "least_change_taken_as_resolved": "7%"}, "dielectric constant κ": {"bar": "missed, with an error in a change of 37% (45% among films), against a bar of 15% and 90% for predicting no change", "least_change_taken_as_resolved": "57%"}, "mean bond length": {"bar": "missed, with an error in a change of 2.7% among films, against a bar of 2% and 22% for predicting no change", "least_change_taken_as_resolved": "4%"}, "mean coordination number": {"bar": "missed, with an error in a change of 13% (15% among films), against a bar of 10% and 69% for predicting no change", "least_change_taken_as_resolved": "17%"}}}, "atoms_in_the_cell": {"Ga": 2, "Ge": 5, "O": 65, "Sn": 26}, "density_g_per_cm3": 6.265, "youngs_modulus_gpa": 136.382, "mean_coordination": 5.667, "mean_bond_length_angstrom": 2.03, "formation_energy_ev_per_atom": -1.738, "static_dielectric_constant": 13.976, "refractive_index": 2.093, "bulk_modulus_gpa": 118.947, "shear_modulus_gpa": 52.098, "electronic_dielectric_constant": 4.175, "hse06_gap_between_levels_at_gamma_ev": 2.343, "failures": [], "structure_from_the_learned_potential": {"cubic_cell_side_angstrom": 10.719, "positions_angstrom": {"Ga": [[2.976, 5.448, 5.421], [6.211, 7.641, 2.827]], "Ge": [[9.982, 6.144, 7.963], [4.415, 0.554, 10.409], [1.748, 7.17, 9.394], [9.985, 1.547, 1.373], [7.648, 9.353, 8.365]], "O": [[5.531, 6.238, 8.863], [8.896, 9.557, 7.094], [3.499, 1.934, 0.345], [4.777, 6.894, 1.701], [6.394, 3.02, 4.139], [8.016, 7.546, 3.743], [0.608, 5.741, 9.561], [0.847, 5.853, 2.166], [7.009, 6.043, 0.26], [1.222, 2.06, 9.074], [2.771, 0.984, 6.52], [7.052, 5.178, 6.758], [8.643, 1.722, 7.92], [4.047, 3.987, 4.922], [0.688, 7.225, 7.774], [6.218, 8.594, 8.946], [7.637, 0.207, 4.921], [9.328, 6.969, 6.438], [2.163, 8.404, 2.085], [8.782, 6.764, 9.05], [1.223, 5.17, 5.531], [4.532, 1.47, 8.816], [0.664, 10.107, 7.709], [6.256, 0.516, 10.346], [6.968, 3.501, 9.417], [9.743, 8.094, 1.49], [5.312, 9.1, 3.783], [1.993, 8.766, 6.01], [6.776, 0.022, 7.525], [3.022, 10.346, 9.663], [3.855, 2.051, 2.999], [8.471, 9.352, 9.948], [1.312, 2.618, 4.083], [6.418, 0.601, 2.315], [6.543, 7.999, 6.225], [10.0, 4.464, 7.343], [1.987, 3.874, 0.271], [9.091, 0.426, 2.488], [3.982, 10.225, 1.183], [4.428, 9.47, 6.845], [9.109, 2.377, 4.77], [5.808, 4.132, 1.286], [2.967, 6.484, 10.663], [6.059, 5.964, 3.855], [4.431, 4.222, 9.582], [2.526, 10.495, 3.828], [9.173, 5.503, 1.266], [10.515, 10.45, 5.16], [8.355, 2.734, 1.77], [0.984, 8.488, 10.255], [3.327, 4.523, 2.383], [5.009, 0.742, 4.967], [3.049, 6.789, 4.029], [9.151, 0.964, 10.671], [3.424, 3.557, 7.386], [0.186, 3.016, 1.835], [3.075, 7.976, 8.473], [7.033, 8.595, 1.335], [9.596, 3.694, 10.131], [0.17, 7.927, 4.333], [1.051, 0.735, 1.363], [4.22, 6.071, 6.641], [0.133, 2.133, 6.481], [5.95, 2.74, 6.972], [9.293, 5.228, 4.279]], "Sn": [[2.784, 6.434, 2.004], [10.66, 8.629, 6.414], [7.736, 4.12, 0.463], [9.825, 6.795, 3.003], [1.361, 0.948, 5.125], [5.021, 5.739, 0.036], [8.427, 7.457, 0.163], [7.736, 10.459, 0.917], [1.924, 9.803, 0.633], [9.102, 0.8, 6.173], [5.178, 4.211, 3.207], [5.373, 4.61, 7.695], [0.204, 4.725, 0.566], [4.533, 0.177, 3.035], [4.968, 7.69, 7.639], [7.693, 1.751, 3.449], [4.255, 2.298, 5.986], [6.052, 9.863, 5.619], [2.951, 2.953, 9.338], [10.55, 3.846, 5.168], [6.612, 1.734, 8.622], [2.608, 9.901, 7.676], [10.257, 2.783, 8.453], [2.277, 2.678, 1.957], [7.616, 6.319, 5.311], [2.065, 8.54, 4.084]]}}, "structure_relaxed_by_dft": {"cubic_cell_side_angstrom": 10.706, "positions_angstrom": {"Ga": [[2.97, 5.447, 5.421], [6.203, 7.639, 2.828]], "Ge": [[9.971, 6.128, 7.952], [4.407, 0.547, 10.396], [1.74, 7.159, 9.369], [9.98, 1.548, 1.376], [7.646, 9.318, 8.351]], "O": [[5.544, 6.239, 8.852], [8.892, 9.528, 7.073], [3.501, 1.943, 0.345], [4.773, 6.895, 1.692], [6.387, 3.01, 4.134], [8.008, 7.557, 3.742], [0.583, 5.734, 9.547], [0.847, 5.851, 2.164], [7.012, 6.033, 0.245], [1.217, 2.045, 9.075], [2.767, 0.982, 6.507], [7.048, 5.148, 6.734], [8.622, 1.706, 7.914], [4.037, 3.983, 4.909], [0.697, 7.21, 7.752], [6.191, 8.605, 8.946], [7.63, 0.197, 4.918], [9.322, 6.948, 6.419], [2.151, 8.394, 2.078], [8.774, 6.809, 9.018], [1.213, 5.161, 5.551], [4.52, 1.453, 8.793], [0.656, 10.088, 7.684], [6.25, 0.522, 10.34], [6.96, 3.483, 9.41], [9.747, 8.091, 1.486], [5.291, 9.084, 3.789], [2.005, 8.745, 6.001], [6.779, 0.015, 7.508], [2.996, 10.342, 9.648], [3.846, 2.052, 2.997], [8.463, 9.343, 9.939], [1.307, 2.631, 4.085], [6.408, 0.596, 2.315], [6.539, 7.984, 6.223], [9.978, 4.442, 7.338], [1.977, 3.875, 0.252], [9.086, 0.42, 2.491], [3.969, 10.212, 1.184], [4.426, 9.466, 6.834], [9.093, 2.37, 4.781], [5.804, 4.133, 1.289], [2.962, 6.471, 10.636], [6.056, 5.956, 3.85], [4.43, 4.219, 9.565], [2.526, 10.485, 3.822], [9.152, 5.494, 1.282], [10.502, 10.433, 5.136], [8.343, 2.729, 1.776], [0.966, 8.474, 10.24], [3.323, 4.518, 2.369], [5.009, 0.748, 4.963], [3.049, 6.777, 4.02], [9.146, 0.968, 10.652], [3.398, 3.56, 7.371], [0.188, 3.024, 1.84], [3.079, 7.972, 8.465], [7.023, 8.584, 1.333], [9.576, 3.693, 10.121], [0.184, 7.915, 4.324], [1.047, 0.734, 1.369], [4.226, 6.069, 6.633], [0.138, 2.121, 6.489], [5.937, 2.734, 6.965], [9.275, 5.216, 4.272]], "Sn": [[2.781, 6.43, 1.992], [10.65, 8.604, 6.391], [7.724, 4.107, 0.467], [9.812, 6.79, 3.0], [1.355, 0.954, 5.114], [5.021, 5.737, 0.032], [8.422, 7.453, 0.165], [7.726, 10.45, 0.917], [1.907, 9.79, 0.626], [9.095, 0.781, 6.173], [5.175, 4.205, 3.206], [5.376, 4.608, 7.688], [0.198, 4.724, 0.568], [4.524, 0.179, 3.033], [4.96, 7.685, 7.633], [7.686, 1.739, 3.453], [4.245, 2.3, 5.978], [6.044, 9.851, 5.616], [2.95, 2.949, 9.318], [10.527, 3.841, 5.175], [6.598, 1.722, 8.608], [2.606, 9.894, 7.66], [10.233, 2.76, 8.456], [2.282, 2.689, 1.944], [7.611, 6.313, 5.305], [2.08, 8.531, 4.078]]}}, "run_times": ["r²SCAN response to a field in our DFT code, 4 runs (98 to 99 atoms): 27 to 29 s each on one H100."]}